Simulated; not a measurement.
{"formula": "SrBiCuS3", "space_group": "P2_1/m", "property": "refractive index and optical absorption", "method": {"name": "r²SCAN by independent particles, moved to HSE06's gap, without excitons, local fields, phonons or spin–orbit coupling", "program": "dft", "known_error": "In our tests on 54 crystals with direct gaps over 1.2 eV, it missed the refractive index measured below the gap by 3% on average, while Abbe numbers were about a quarter too high, and absorption near the edge was often only half the measured."}, "notes": ["If p, d or f levels of Bi form a band edge, spin–orbit coupling mixes them, which can brighten a weak or forbidden transition, though not one that parity forbids, and can shrink the spread between polarisations.", "The onsets share the error of HSE06's gap. In our tests on 56 compounds of Tl, Pb or Bi, HSE06 without spin–orbit coupling missed the measured gap by 0.5 eV on average, and was usually too wide.", "Coordinates of k are in the reciprocal axes of the conventional cell.", "The remaining notes are on the crystal's structure and ground state.", "The ground state's two gaps alone don't show whether spin–orbit coupling has inverted the bands.", "r²SCAN puts Cu's and Ag's filled d levels too high, so such a compound's gap is typically 0.6 to 1.1 eV too narrow, and can close.", "With spin–orbit coupling a gap in r²SCAN is usually too narrow, unless the bands are inverted, so it needn't be nearer the real one than the gap without."], "caution": "Some of these results are doubtful; see the notes after them.", "values": {"refractive_index_at_long_wavelengths": 2.71, "electronic_permittivity": 7.36, "refractive_index_at_589_nm": 2.97, "refractive_index_at_589_nm_by_polarisation": {"at 26° from a": 2.86, "along b": 2.97, "at 39° from c": 3.08}, "birefringence_at_long_wavelengths": 0.133, "birefringence_at_589_nm": 0.217, "abbe_number": null, "onset_of_direct_absorption_at_1_per_μm_eV": 2.33, "onset_above_band_gap_eV": 0.46, "onset_of_direct_absorption_at_10_per_μm_eV": 3.22, "direct_absorption_at_589_nm_per_μm": 0.15, "efficiency_of_an_ideal_solar_cell_0.5_μm_thick_by_direct_absorption_percent": 12.5}, "structure": {"cell": {"a": 8.471, "b": 3.974, "c": 8.665, "beta": 102.6}, "sites": [["Sr", "2e", 0.178, 0.25, 0.2358], ["Bi", "2e", 0.6661, 0.25, 0.1688], ["Cu", "2e", 0.08, 0.25, 0.5825], ["S", "2e", 0.1057, 0.25, 0.8637], ["S", "2e", 0.5728, 0.25, 0.8331], ["S", "2e", 0.7949, 0.25, 0.4936]], "relaxed_in": "r²SCAN", "starting_structure": "a calculated one from the Alexandria database"}, "ground_state": {"method": "r²SCAN", "program": "dft", "energy_above_hull_meV_per_atom": 15, "magnetic_order": "none"}, "notes_on_the_results": {"notes": ["Every transition is moved up by 0.68 eV, which makes the least direct gap 1.88 eV, as in HSE06. That is also its band gap, to within 0.02 eV.", "The transition across r²SCAN's least direct gap, at the zone-boundary point k = (0.5, 0, −0.5), is forbidden or nearly so: its Kane energy 2|p|²/m is under 0.01 eV. The first transition at that point whose mean Kane energy is 1 eV or more lies 1.57 eV higher.", "Direct absorption that is under 1 per μm, but can still matter in a thick piece, begins at the least direct gap of 1.88 eV.", "Some polarisation reaches 1 per μm at 2.25 eV, and at 2.64 eV all of them do, a spread of 0.38 eV. The first polarisation lies at 5° from c and the last at 29° from a, 53° apart. In between, the strongest absorption falls back to 1.4 per μm, at 2.57 eV.", "Up to 9 eV, the mean ε₂, smoothed by 0.1 eV, has a peak of 15 at 5.5 eV.", "Light of 589 nm lies above the direct gap, so the index there is the real part of a complex one, which we haven't tested and which can change fast with the wavelength. The mean index rises by 0.2313 from 656 to 486 nm, for an Abbe number of 8.5, which doesn't count, since the crystal absorbs at or near those wavelengths.", "Sunlight (AM1.5G) offers 17.7 mA/cm² above the band gap of 1.87 eV, of which a film 500 nm thick on a mirror, with no reflection at its front, absorbs 8.7. With only the radiative loss of a perfect absorber with that gap, a film's efficiency would be 12.5%.", "Spin–orbit coupling, which is left out, narrows the least direct gap by 0.67 eV, and may move the onsets by as much. The absorption at 589 nm could then be much stronger. A solar cell's efficiency could be far from this one.", "The remaining notes are on the crystal's structure and ground state.", "The crystal lies 15 meV per atom above another structure of this formula, one built by analogy with a form of SrLaCuS₃, in space group Pnma."]}, "run_times": {"this_property": ["HSE06 single point with band energies (12 atoms, 70 k-points, bands at 2 k-points): 26 s on 16 vCPUs (AMD EPYC).", "r²SCAN single point with independent-particle optics (12 atoms, 72 k-points, 125 bands, k·p interpolation between the k-points): 91 s on 4 vCPUs (AMD EPYC).", "r²SCAN single point with independent-particle optics (12 atoms, 72 k-points, 1 k-point for the optics, 29 empty bands): 19 s on 4 vCPUs (AMD EPYC).", "Together these used 14 vCPU-minutes."]}}